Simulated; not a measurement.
{"formula": "TiNi3", "space_group": "P6_3/mmc", "property": "relaxed structure and ground state", "method": {"name": "PBEsol", "program": "VASP 6.6.1", "in_general": "The crystal is relaxed with density functional theory in VASP, a plane-wave PAW code, using PBEsol, a GGA functional, with spin. DFT starts from a learned potential's guess (PET-MAD or PET-OMat) where that lies near the starting structure, and from the starting structure too where the guess goes far. A few collinear magnetic orders are tried wherever a moment survives, and the relaxation keeps the starting symmetry unless such an order lowers it. All this is at 0 K, for perfectly ordered crystals, without zero-point energy, spin–orbit coupling, a Hubbard U or long-range dispersion forces. VASP gives the energies, forces and stresses, and our own optimiser moves the atoms and the cell, with the stress corrected for the finite cutoff."}, "structure": {"cell": {"a": 5.037, "c": 8.212}, "sites": [["Ti", "2a", 0, 0, 0], ["Ti", "2c", "1/3", "2/3", 0.25], ["Ni", "6g", 0.5, 0, 0], ["Ni", "6h", 0.828, 0.656, 0.25]], "relaxed_in": "PBEsol", "starting_structure": "a measured one from the Crystallography Open Database", "before_relaxation": {"space_group": "P6_3/mmc", "cell": {"a": 5.096, "c": 8.304}, "sites": [["Ti", "2a", 0, 0, 0], ["Ti", "2c", "1/3", "2/3", 0.25], ["Ni", "6g", 0.5, 0, 0], ["Ni", "6h", 0.8334, 0.6668, 0.25]]}}, "values": {"volume_Å3_per_atom": 11.28, "density_g_per_cm3": 8.25, "formation_energy_eV_per_atom": -0.514, "band_gap_eV": 0.0, "magnetic_order": "none"}, "measured": ["Measured at an unlisted temperature: a = 5.096 Å and c = 8.304 Å (Zeitschrift für Kristallographie 101, 78, 1939; COD 1010452). Cells that old were often given in kX units, and so may be 0.2% too short. The relaxed volume is 3.4% smaller. In the measured cell, the relaxed fractional coordinates put every atom within 0.05 Å of its measured place."], "notes_on_the_results": {"notes": ["Relaxed TiNi₃: space group P6_3/mmc, 16 atoms in the primitive cell, 11.28 Å³ per atom, 8.25 g/cm³", "Neighbours: Ti1 has 12 Ni (6 at 2.52 and 6 at 2.54 Å) [cuboctahedron]. Ti2 has 12 Ni at 2.52 Å [anticuboctahedron]. Ni1 has 8 Ni (4 at 2.50 and 4 at 2.52 Å) and 4 Ti at 2.52 Å [cuboctahedron]. Ni2 has 8 Ni (2 at 2.44, 4 at 2.50 and 2 at 2.60 Å) and 4 Ti (2 at 2.52 and 2 at 2.54 Å) [anticuboctahedron]. The shortest Ti–Ti distance is 3.56 Å.", "Formation energy: −0.514 eV per atom, from ω-Ti (space group P6/mmm; PBEsol puts this form 14 meV per atom lower than hcp Ti) and ferromagnetic fcc Ni (space group Fm-3m).", "Magnetism: no moments. No lower state came from starting with parallel spins.", "Band gap (PBEsol): none, as the valence and conduction bands overlap, by at least 0.60 eV. The density of states at the Fermi level, averaged over about 0.1 eV, is 0.18 per eV per atom."]}, "run_times": {"this_calculation": ["VASP, PBEsol single point, 4 runs (16 atoms): from 2.2 min (320 k-points) to 3.6 min (196 k-points, spin-polarised, light settings) on 32 vCPUs, summing to 11 min.", "The learned potential PET-OMat, finite-difference Hessian to precondition DFT's relaxation (16 atoms): 10 s on 4 vCPUs (Intel Xeon).", "VASP, PBEsol relaxation (16 atoms, 144 k-points, 3 steps): 9.7 min on 32 vCPUs (AMD EPYC).", "VASP, PBEsol single point with band energies (16 atoms, 320 k-points, bands at 309 k-points): 30 min on 32 vCPUs (AMD EPYC).", "Together these used 27 vCPU-hours."]}}